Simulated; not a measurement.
{"material": "amorphous Si₄O₅N₂", "defect": "Br in place of O", "method": "These results are calculated by density functional theory, in the hybrid HSE06 unless a key names another functional. The film is modelled by 6 periodic cells, with no surface, which were chosen from 32 for a low energy, a wide gap and few dangling bonds. First learned NEP potentials quenched them from the melt at about 4 K/ps and a chosen density, with springs against gas molecules, and the learned PET-MAD-S 1.6 annealed those. r²SCAN then aged each by keeping whichever of over 100 local disturbances lowered it, and r²SCAN+rVV10 relaxed it to zero stress. Plain r²SCAN then relaxed its atoms once more. Each site is a random O atom of a cell. The film only relaxes about the defect, and isn't melted or annealed with it, so an impurity that was there during growth may be bonded otherwise. Our plane-wave PAW DFT code relaxed each charge at fixed volume and spin, first in r²SCAN (500 eV) from distorted starts and from the neighbouring charges' structures, and then in HSE06 (450 eV) from the best of those, at the k-point (¼, ¼, ¼), with Γ too for the band edges. Spin–orbit coupling and zero-point motion are left out. Charged cells have Kumagai and Oba's correction, and vertical levels that of Gake et al., both in our own code, with the film's dielectric constants from perturbation theory in r²SCAN, at Γ in one to three of its cells.", "known_error": "In our tests, mostly on vacancies, H and main-group guests in oxides and nitrides, a site's thermodynamic level in HSE06 moved by 0.05 eV in VASP at the same structures (root mean square), by 0.2 in a cell four times as large, and by 0.2 with 60% more starts, which moved a mean of six sites by 0.1. Most hardly moved, and a few by 1 eV or more. Those starts moved HSE06's vertical levels by 0.4 eV, and formation energies in both HSE06 and r²SCAN by 0.2, apart from two sites in Si₃N₄. Where we compared them, HSE06's gaps of such cells lay from about 1.5 eV under measured ones (SiO₂ and AlN) to about 1 over (Nb₂O₅), so whether a level near an edge is in a real film's gap isn't settled.", "check_against_measurements": "We found no measured level of an identified defect in an amorphous nitride. In HSE06, eleven vertical levels in amorphous oxides were 0.9 eV from measured absorption, photoemission and detrapping energies (root mean square), which misses our bar of 0.6, though an absorption also has the attraction that these leave out. The error in a change was 1.2 eV, against 2.1 for predicting none. HSE06's thermodynamic levels in two silicate glasses failed against redox potentials in melts: under 80% of pairs were in order, and changes were worse than predicting none. A melt compensates each charge and these cells don't, and the errors follow the defect's charge, by about 1 eV for each unit.", "warnings": ["Some of these results are doubtful; see the notes after them."], "definitions": "A level is the Fermi level at which two relaxed charges are equal in energy, whatever barrier lies between them. A vertical level keeps the atoms of its first charge, and has no attraction between electron and hole. Each method's edges are its own highest filled and lowest empty levels of the same cell with nothing added. They can be tail states, and they and the film's own traps can lie on the miscoordinated atoms that a fast quench leaves. U is the level at which a charge gains an electron less that at which it loses one. It is given only at sites where every carrier is on or beside the defect, so its mean needn't be the difference of the mean levels. A carrier counts as spread if under about half of it lies in a sphere of 15 atoms' volume. So small a cell can't hold a shallow, hydrogen-like state. A state with no unpaired electron is spin-restricted. Each method has its own state of each charge, which is the lowest that it found, except that one with a spread carrier has to be 0.7 eV lower to count, and one with a carrier trapped elsewhere 0.5 eV. Charges that weren't tried can be lower, as the film itself can trap further carriers. A bond is any contact within 0.45 Å of the covalent radii's sum that no third atom bridges at over 80°. Formation energies have the Fermi level at the method's own valence edge, and exchange atoms with solid Br₂ and O₂ molecules. They leave out what the glass itself gained, where undoing the defect shows a gain. An atom's spin or share is that in its Voronoi cell.", "charges_tried": ["+1", "0", "−1"], "site": "6 of 6", "place_angstrom": [6.81, 4.61, 9.1], "bonds_of_the_O_that_was_there_in_r2scan": "Si at 1.60, Si at 1.62 Å", "the_host_cells_atoms_by_number_of_bonds_in_r2scan": {"N": {"2": 1, "3": 19}, "O": {"2": 50}, "Si": {"3": 1, "4": 39}}, "structure_before_relaxing_made_from_the_r2scan_host": {"lattice_angstrom": [[11.639, 0.125, -0.219], [0.125, 11.409, -0.137], [-0.219, -0.137, 11.221]], "positions_angstrom": {"N1": [8.12, 10.41, 4.03], "N2": [9.36, 0.56, 6.52], "N3": [5.11, 6.68, 9.82], "N4": [4.92, 9.62, 1.82], "N5": [10.39, 4.58, 4.05], "N6": [7.69, 3.04, 0.42], "N7": [8.94, 5.2, 1.93], "N8": [-0.1, 7.8, 9.24], "N9": [3.77, 2.01, 8.81], "N10": [6.03, 2.82, 7.15], "N11": [2.62, 10.43, 1.35], "N12": [6.72, 1.04, 2.52], "N13": [0.15, 7.5, 0.45], "N14": [10.82, 1.34, 8.37], "N15": [5.14, 2.8, 1.83], "N16": [5.77, 8.65, 4.25], "N17": [9.09, 8.79, 10.3], "N18": [6.52, 9.17, 8.76], "N19": [7.24, 10.09, 6.27], "N20": [10.32, 3.21, 6.05], "O21": [1.63, 0.79, 9.92], "O22": [9.0, 10.52, 8.47], "O23": [10.14, 2.74, 1.54], "O24": [1.78, 6.83, 2.58], "O25": [3.99, 0.15, 11.02], "O26": [11.39, 1.98, 3.76], "O27": [6.8, 8.66, 0.02], "O28": [10.94, 6.97, 2.81], "O29": [6.47, 1.94, 9.36], "O30": [1.51, 8.33, 7.02], "O31": [7.72, 3.83, 5.15], "O32": [6.71, 7.11, 2.31], "O33": [9.65, 4.24, 10.77], "O34": [1.25, 3.5, 5.06], "O35": [3.26, 4.7, 9.05], "O36": [4.26, 7.05, 2.67], "O37": [3.21, 3.71, 6.64], "O38": [8.88, 7.87, 1.41], "O39": [0.13, 2.66, 10.81], "O40": [3.54, 6.96, 7.78], "O41": [3.2, 2.75, 0.05], "O42": [8.24, 10.43, 1.23], "O43": [1.72, 5.82, 6.23], "O44": [9.09, 5.71, 6.29], "O45": [4.17, 9.08, 10.32], "O46": [1.31, 2.94, 8.44], "O47": [11.62, 4.85, 1.42], "O48": [5.34, 0.11, 7.84], "O49": [7.44, 6.06, 0.03], "O50": [4.67, 9.39, 6.62], "O51": [8.29, 7.85, 5.11], "O52": [3.16, 5.06, 4.18], "O53": [0.12, 10.09, -0.1], "O54": [5.31, 2.63, 4.48], "O55": [4.01, 0.62, 3.23], "O56": [0.45, 9.22, 2.4], "O57": [0.14, 0.42, 1.9], "O58": [3.25, 4.86, 1.61], "O59": [8.62, 7.87, 7.78], "O60": [3.39, 7.6, 5.29], "O61": [9.38, 0.69, 2.84], "O62": [10.71, 7.83, 6.32], "O63": [7.2, 1.27, 5.3], "O64": [5.22, 4.52, -0.13], "O65": [11.38, 10.12, 7.49], "O66": [0.38, 5.12, 10.25], "O67": [3.37, 9.87, 4.19], "O68": [2.34, 6.84, 10.17], "O69": [8.63, 2.96, 8.0], "Si70": [11.46, 4.39, -0.17], "Si71": [0.51, 1.89, 9.44], "Si72": [4.17, 3.78, 0.84], "Si73": [3.1, 5.95, 2.8], "Si74": [10.68, 1.49, 2.4], "Si75": [2.38, 4.53, 5.5], "Si76": [6.56, 2.73, 5.54], "Si77": [10.83, 8.68, 10.42], "Si78": [4.06, 10.2, 0.36], "Si79": [3.13, 1.33, 10.28], "Si80": [7.97, 6.51, 1.48], "Si81": [9.78, 2.12, 7.2], "Si82": [5.96, 10.03, 7.37], "Si83": [7.32, 9.12, 4.83], "Si84": [7.12, 3.17, 8.47], "Si85": [9.25, 4.4, 5.37], "Si86": [10.52, 5.41, 2.57], "Si87": [3.54, 6.28, 9.24], "Si88": [11.34, 3.29, 4.67], "Si89": [5.46, 8.11, 2.62], "Si90": [0.43, 7.6, 2.13], "Si91": [8.14, 11.36, 5.52], "Si92": [6.05, 5.34, 10.33], "Si93": [9.06, 3.79, 0.85], "Si94": [4.32, 8.9, 5.12], "Si95": [8.29, 9.09, 8.79], "Si96": [2.52, 7.18, 6.57], "Si97": [2.87, 3.36, 8.21], "Si98": [8.32, 9.03, 0.45], "Si99": [0.73, 6.69, 10.3], "Si100": [0.03, 8.41, 7.64], "Si101": [8.13, 11.3, 2.59], "Si102": [9.18, 7.32, 6.36], "Si103": [0.88, 10.41, 1.33], "Si104": [5.59, 8.34, 9.97], "Si105": [10.26, 11.23, 7.73], "Si106": [6.69, 2.3, 1.39], "Si107": [5.2, 1.7, 3.16], "Si108": [5.31, 1.65, 8.22], "Si109": [3.7, 10.49, 2.74], "Br110": [6.81, 4.61, 9.1]}}, "gap_in_hse06_ev": 5.7, "gap_in_r2scan_ev": 4.69, "levels": [{"charges": "+1/0", "above_valence_edge_in_hse06_ev": 4.01, "below_conduction_edge_in_hse06_ev": 1.69, "above_valence_edge_in_r2scan_ev": 3.21}, {"charges": "0/−1", "above_valence_edge_in_hse06_ev": 2.37, "below_conduction_edge_in_hse06_ev": 3.33, "above_valence_edge_in_r2scan_ev": 1.6}, {"charges": "+1/−1", "above_valence_edge_in_hse06_ev": 3.19, "below_conduction_edge_in_hse06_ev": 2.51, "above_valence_edge_in_r2scan_ev": 2.41}], "vertical_levels": [{"from_charge": "0", "to_charge": "+1", "above_valence_edge_in_hse06_ev": 1.69, "below_conduction_edge_in_hse06_ev": 4.01}, {"from_charge": "0", "to_charge": "−1", "above_valence_edge_in_hse06_ev": 5.84, "below_conduction_edge_in_hse06_ev": -0.14, "notes_on_hse06": ["Here it lies within the conduction band."]}, {"from_charge": "−1", "to_charge": "0", "above_valence_edge_in_hse06_ev": 1.23, "below_conduction_edge_in_hse06_ev": 4.47}], "u_by_charge_in_hse06_ev": {"0": -1.64}, "states_in_hse06": [{"charge": "+1", "unpaired_electrons": 0, "lowest_of_the_charges_tried_at_fermi_levels": "below 3.19 eV", "formation_energy_in_r2scan_ev": 3.35, "correction_included_in_hse06_ev": 0.46, "bonds_of_the_added_Br": "Si at 2.24, Si at 2.35 Å", "unpaired_electrons_tried_in_either_method": [0], "starts": {"HSE06": 1, "r²SCAN": 10}, "largest_force_ev_per_angstrom": 0.024, "relaxed_positions_of_atoms_that_moved_over_0.15_angstrom": {"N2": [9.47, 0.45, 6.44], "N3": [4.99, 6.78, 9.95], "O32": [6.81, 7.28, 2.49], "O49": [7.27, 6.09, 0.28], "O69": [8.75, 2.76, 7.92], "Si80": [8.0, 6.59, 1.63], "Si81": [9.93, 2.0, 7.07], "Si84": [7.26, 2.97, 8.33], "Si92": [5.86, 5.51, 10.6], "Br110": [7.24, 5.17, 8.73]}}, {"charge": "0", "unpaired_electrons": 1, "carriers": "on or beside the defect", "formation_energy_in_r2scan_ev": 6.56, "bonds_of_the_added_Br": "Si at 2.25, Si at 2.71 Å", "atoms_with_most_spin": [{"atom": "Si84", "spin": 0.58, "from_the_added_atom_angstrom": 2.7, "bonds": "O at 1.61, O at 1.67, N at 1.82, Br at 2.71 Å"}, {"atom": "Br110", "spin": 0.15}], "other_minima": [{"uncorrected_energy_over_this_in_hse06_ev": -0.45, "unpaired_electrons": 1, "carriers": "some trapped elsewhere in the film"}], "unpaired_electrons_tried_in_either_method": [1], "starts": {"HSE06": 2, "r²SCAN": 16}, "largest_force_ev_per_angstrom": 0.03, "relaxed_positions_of_atoms_that_moved_over_0.15_angstrom": {"N2": [9.48, 0.47, 6.46], "N3": [4.91, 6.85, 10.06], "N10": [6.1, 2.65, 7.23], "O25": [4.01, 0.26, 11.14], "O29": [6.52, 1.5, 9.33], "O32": [6.58, 7.04, 2.19], "O36": [4.16, 7.17, 2.73], "O45": [4.13, 9.28, 10.31], "O48": [5.08, 0.0, 7.74], "O50": [4.73, 9.22, 6.6], "O58": [3.38, 4.95, 1.6], "O63": [7.36, 1.31, 5.27], "O69": [8.69, 2.73, 7.97], "Si84": [7.23, 2.85, 8.64], "Si92": [5.94, 5.53, 10.31], "Si104": [5.53, 8.47, 10.02], "Br110": [6.73, 5.48, 8.21]}}, {"charge": "−1", "unpaired_electrons": 0, "carriers": "on or beside the defect", "lowest_of_the_charges_tried_at_fermi_levels": "above 3.19 eV", "formation_energy_in_r2scan_ev": 8.16, "correction_included_in_hse06_ev": 0.23, "bonds_of_the_added_Br": "none", "shortest_new_or_shortened_unbridged_contacts_between_the_films_cations": ["Si84–Si92 at 2.49 Å"], "unpaired_electrons_tried_in_either_method": [0, 2], "starts": {"HSE06": 1, "r²SCAN": 30}, "largest_force_ev_per_angstrom": 0.017, "relaxed_positions_of_atoms_that_moved_over_0.15_angstrom": {"N2": [9.23, 0.69, 6.6], "N6": [7.77, 2.91, 0.42], "O26": [11.27, 1.92, 3.88], "O27": [6.83, 8.52, -0.04], "O29": [6.4, 2.08, 9.42], "O30": [1.44, 8.43, 6.89], "O32": [6.67, 7.02, 2.18], "O38": [8.88, 7.73, 1.32], "O40": [3.31, 7.14, 7.94], "O42": [8.1, 10.27, 1.33], "O49": [7.46, 5.89, -0.12], "O57": [0.29, 0.44, 2.03], "O61": [9.45, 0.55, 2.65], "O63": [6.99, 1.28, 5.4], "O68": [2.35, 6.72, 10.3], "O69": [8.51, 3.14, 8.08], "Si80": [7.93, 6.41, 1.35], "Si81": [9.66, 2.25, 7.3], "Si84": [6.97, 3.42, 8.58], "Si92": [6.1, 5.15, 10.14], "Br110": [6.01, 6.05, 6.55]}}], "notes_on_the_results": {"warnings": ["HSE06 often shares a hole between two O in silica, as at five of our six sites of Al there, where spin resonance finds it on one."]}}